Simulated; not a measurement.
{"formula": "Ca2Sb", "space_group": "I4/mmm", "property": "Mössbauer parameters", "of": {"nucleus": "121Sb"}, "method": {"name": "r²SCAN+rVV10", "program": "dft", "known_error": "In our tests its isomer shifts missed 16 measured ones by 0.5 mm/s on average, and its quadrupole couplings missed 83 measured ones of various elements, three of them Sb's, by 10% in the median."}, "notes": ["The parameters are for atoms at rest. The coupling is eQVzz, for a tabulated quadrupole moment Q of −543 mb (Stone, IAEA, INDC(NDS)-0833, 2021).", "The isomer shift is against InSb, from the density at the nucleus by a straight line that is fitted to measured shifts. In our tests that line put InSb itself at +0.47 mm/s, and not at zero. How well it ranks similar crystals hasn't been tested.", "Spin–orbit coupling is left out, which can move the gradients at and beside Sb. In our tests it moved some heavy elements' by next to nothing, and Bi's in Bi₂Se₃ by over half.", "The remaining notes are on the crystal's structure and ground state.", "The ground state's two gaps alone don't show whether spin–orbit coupling has inverted the bands."], "caution": "The crystal's structure or ground state is in some doubt; see the notes after the results.", "structure": {"cell": {"a": 4.742, "c": 16.643}, "sites": [["Ca", "4c", 0, 0.5, 0], ["Ca", "4e", 0, 0, 0.1751], ["Sb", "4e", 0, 0, 0.3644]], "relaxed_in": "r²SCAN+rVV10", "starting_structure": "a calculated one from the Materials Project"}, "values": {"sites": {"Sb": {"isomer_shift_mm_per_s": 1.63, "quadrupole_coupling_mm_per_s": 1.55, "Vzz_1e21_V_per_m2": -3.53, "asymmetry": 0, "Vzz_axis": "along c (towards a neighbouring Ca)"}}}, "ground_state": {"method": "r²SCAN+rVV10", "program": "dft", "energy_above_hull_meV_per_atom": 0, "magnetic_order": "none"}, "notes_on_the_results": {"notes": ["By Löwdin's projections, Sb's valence shell holds 1.58 s and 4.28 p electrons, of which the p orbital along the axis of Vzz holds 1.44 electrons, and the two across it 1.42 each on average. These counts move charge from anions to cations, so they compare only between sites with like neighbours, and to about 0.03 electron. So small an imbalance says little about the gradient. In a few test crystals an s electron was worth about −19 mm/s of shift, and a p electron +1.", "The remaining notes are on the crystal's structure and ground state.", "In r²SCAN+rVV10, a gap as narrow as this crystal's is often half the real one, or less."]}, "run_times": {"this_property": ["r²SCAN+rVV10 single point with electric field gradients (6 atoms, 243 k-points): 6 s on 4 vCPUs (AMD EPYC).", "r²SCAN+rVV10 single point (6 atoms, 243 k-points): 7 s on 4 vCPUs (AMD EPYC).", "Together these used 52 vCPU-seconds."]}}